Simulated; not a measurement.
{"formula": "Mg2OS", "space_group": "Pmmn", "property": "infrared spectrum", "method": {"name": "r²SCAN, from the harmonic vibrations at Γ and the Born charges", "program": "dft", "known_error": "In our tests of r²SCAN on 200 measured infrared and Raman lines of 41 crystals, half of the frequencies were within 1.6% and nine in ten within 7%, soft ones worst, but no intensity was compared with a measurement."}, "notes": ["By symmetry, the optical modes are 4Ag + 4B2g + 4B3g, seen in Raman spectra alone; and 3B1u + 3B2u + 3B3u, seen in infrared spectra alone.", "Only a few kinds of bond are examined in naming a mode's motion, so it may also stretch others.", "The lines are at their harmonic, transverse frequencies. Stability away from Γ wasn't calculated. Intensities are areas, averaged over directions and for a mole of the formula as it's written. A relative one has the largest as 100, and is null where symmetry forbids the line. Brackets give the direction of the field that is absorbed. Only the main shares of the kinetic energy are given.", "The remaining notes are on the crystal's structure and ground state.", "The gap in r²SCAN is typically 20 to 30% too narrow, by our tests."], "caution": "Some of these results are doubtful; see the notes after them.", "structure": {"origin_choice": 2, "cell": {"a": 3.526, "b": 3.994, "c": 7.872}, "sites": [["Mg", "2a", 0.25, 0.25, 0.1596], ["Mg", "2b", 0.25, 0.75, 0.4419], ["O", "2a", 0.25, 0.25, 0.4185], ["S", "2a", 0.25, 0.25, 0.8363]], "relaxed_in": "r²SCAN", "starting_structure": "a calculated one from the Alexandria database"}, "values": {"infrared_active_lines": 9, "strongest_line_cm-1": 514, "its_intensity_km_per_mol": 437, "total_intensity_km_per_mol": 2544, "highest_polar_longitudinal_frequency_cm-1": 661, "lines": [{"frequency_cm-1": 118, "symmetry": "B3u (∥ a)", "relative_intensity": 0, "raman_active": false, "kinetic_energy": "Mg 77%"}, {"frequency_cm-1": 128, "symmetry": "B2g", "relative_intensity": null, "raman_active": true, "kinetic_energy": "Mg 80%, S 19%"}, {"frequency_cm-1": 166, "symmetry": "B3g", "relative_intensity": null, "raman_active": true, "kinetic_energy": "Mg 62%, S 37%"}, {"frequency_cm-1": 192, "symmetry": "B3u (∥ a)", "relative_intensity": 94, "raman_active": false, "kinetic_energy": "S 55%, Mg 44%"}, {"frequency_cm-1": 211, "symmetry": "B2u (∥ b)", "relative_intensity": 37, "raman_active": false, "kinetic_energy": "S 63%, Mg 27%"}, {"frequency_cm-1": 217, "symmetry": "B2g", "relative_intensity": null, "raman_active": true, "kinetic_energy": "S 80%, Mg 20%"}, {"frequency_cm-1": 217, "symmetry": "B1u (∥ c)", "relative_intensity": 63, "raman_active": false, "kinetic_energy": "S 54%, Mg 45%"}, {"frequency_cm-1": 218, "symmetry": "B2u (∥ b)", "relative_intensity": 62, "raman_active": false, "kinetic_energy": "Mg 87%"}, {"frequency_cm-1": 236, "symmetry": "B3g", "relative_intensity": null, "raman_active": true, "kinetic_energy": "S 62%, Mg 38%"}, {"frequency_cm-1": 244, "symmetry": "Ag", "relative_intensity": null, "raman_active": true, "kinetic_energy": "Mg 68%, S 32%"}, {"frequency_cm-1": 283, "symmetry": "Ag", "relative_intensity": null, "raman_active": true, "kinetic_energy": "Mg 63%, S 26%"}, {"frequency_cm-1": 302, "symmetry": "Ag", "relative_intensity": null, "raman_active": true, "kinetic_energy": "Mg 52%, S 42%"}, {"frequency_cm-1": 326, "symmetry": "B2g", "relative_intensity": null, "raman_active": true, "kinetic_energy": "Mg 90%"}, {"frequency_cm-1": 377, "symmetry": "B1u (∥ c)", "relative_intensity": 39, "raman_active": false, "kinetic_energy": "Mg 85%", "motion": "stretches Mg–O"}, {"frequency_cm-1": 398, "symmetry": "B3u (∥ a)", "relative_intensity": 92, "raman_active": false, "kinetic_energy": "O 71%, Mg 28%", "motion": "stretches Mg–O"}, {"frequency_cm-1": 415, "symmetry": "B3g", "relative_intensity": null, "raman_active": true, "kinetic_energy": "Mg 75%, O 24%"}, {"frequency_cm-1": 441, "symmetry": "B2g", "relative_intensity": null, "raman_active": true, "kinetic_energy": "O 89%", "motion": "stretches Mg–O"}, {"frequency_cm-1": 502, "symmetry": "Ag", "relative_intensity": null, "raman_active": true, "kinetic_energy": "O 82%, Mg 18%", "motion": "stretches Mg–O"}, {"frequency_cm-1": 514, "symmetry": "B1u (∥ c)", "relative_intensity": 100, "raman_active": false, "kinetic_energy": "O 73%, Mg 20%", "motion": "stretches Mg–O"}, {"frequency_cm-1": 563, "symmetry": "B2u (∥ b)", "relative_intensity": 95, "raman_active": false, "kinetic_energy": "O 65%, Mg 35%", "motion": "stretches Mg–O"}, {"frequency_cm-1": 610, "symmetry": "B3g", "relative_intensity": null, "raman_active": true, "kinetic_energy": "O 75%, Mg 25%", "motion": "stretches Mg–O"}]}, "ground_state": {"method": "r²SCAN", "program": "dft", "energy_above_hull_meV_per_atom": 68, "magnetic_order": "none"}, "notes_on_the_results": {"notes": ["The second strongest line, at 563 cm⁻¹, is 95% as strong as the strongest, so a small error could make them change places.", "The Born charges, as means over directions and each element's atoms, are 2.20 for Mg, −2.26 for O and −2.14 for S."]}, "run_times": {"this_property": ["r²SCAN DFPT Γ-point phonons, permittivity and Born charges with their ground state (8 atoms, 80 k-points, further k-points of its own for the field's response): 39 s on 4 vCPUs (Intel Xeon Platinum 8375C)."]}}